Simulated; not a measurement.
{"formula": "Ba12SrCa6", "space_group": "R-3", "property": "electric field gradients and quadrupole couplings", "method": {"name": "r²SCAN", "program": "dft", "known_error": "In our tests on 74 crystals, none a known magnet or with a U, 83 quadrupole couplings lay typically 10% from the measured ones, but small ones can be far off, and in four salts with nearly degenerate d orbitals Fe's Mössbauer splittings were mostly 1.6 to 3 times too large."}, "notes": ["The gradients are for atoms at rest. Vzz is the tensor's principal value of largest size. A coupling is the size of eQVzz/h, for the isotope's tabulated quadrupole moment Q (Stone, IAEA, INDC(NDS)-0833, 2021). A site's number counts its element's sites in the structure's order.", "The gradients are those of the magnetic state, whose order, uneven filling of the orbitals or slight distortion can give a site a gradient or an asymmetry that the structure's symmetry forbids. Where it makes a site's atoms differ, the largest is given. An NQR line leaves out the hyperfine field of that order, which would split it."], "caution": "Some of these results are doubtful; see the notes after them.", "structure": {"cell": {"a": 14.587, "c": 18.639}, "sites": [["Ba", "18f", 0.0296, 0.1887, 0.8123], ["Ba", "18f", 0.0572, 0.846, 0.411], ["Sr", "3a", 0, 0, 0], ["Ca", "18f", 0.0372, 0.4418, 0.7013]], "relaxed_in": "r²SCAN", "starting_structure": "a calculated one from the Alexandria database"}, "values": {"sites": {"Ba1": {"Vzz_1e21_V_per_m2": 4.68, "asymmetry": 0.31, "isotope": "137Ba", "quadrupole_coupling_size_MHz": 26.7, "highest_NQR_line_MHz": 13.6}, "Ba2": {"Vzz_1e21_V_per_m2": 3.15, "asymmetry": 0.93, "isotope": "137Ba", "quadrupole_coupling_size_MHz": 18.0, "highest_NQR_line_MHz": 10.2}, "Sr": {"Vzz_1e21_V_per_m2": -1.25, "asymmetry": 0.0, "isotope": "87Sr", "quadrupole_coupling_size_MHz": 9.21, "highest_NQR_line_MHz": 1.54}, "Ca": {"Vzz_1e21_V_per_m2": 0.63, "asymmetry": 0.25, "isotope": "43Ca", "quadrupole_coupling_size_MHz": 0.624, "highest_NQR_line_MHz": 0.133}}}, "ground_state": {"method": "r²SCAN", "program": "dft", "energy_above_hull_meV_per_atom": 46, "magnetic_order": "ferromagnetic", "kind_of_order_is_decided_in_this_method": false}, "notes_on_the_results": {"notes": ["At Sr and Ca, a coarser mesh of k-points may change the gradient by up to a quarter, or by 0.04 × 10²¹ V/m² where it is small.", "Where the asymmetry is near 1, Vzz's sign and axis say little.", "The remaining notes are on the crystal's structure and ground state.", "Another structure of this formula, one from Alexandria in space group R-3 too but with its atoms arranged differently, lies 18 meV per atom below the crystal.", "The magnetic order is undecided, since no order with opposed spins was tried. DFT often gives a metal weak moments that the real one lacks, so this one's may not be real."]}, "run_times": {"this_property": ["r²SCAN single point with electric field gradients, with its SCF unconverged (19 atoms, 196 k-points, spin-polarised): 11 min on 16 vCPUs (Intel Xeon).", "r²SCAN single point with electric field gradients (19 atoms, 196 k-points, spin-polarised): 21 min on 32 vCPUs (Intel Xeon).", "r²SCAN single point with electric field gradients (19 atoms, 100 k-points, spin-polarised): 23 min on 16 vCPUs (Intel Xeon).", "Together these used 20 vCPU-hours."]}}